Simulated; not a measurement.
{"series": "Guests making the same hops into vacancies of amorphous W₄N, in which only the guest changes", "guest": "Ta", "host": "amorphous W₄N", "what": "One Ta atom on a site of W, hopping into a vacancy of that site's element beside it. A real glass needn't diffuse by vacancies, which can close up, above all when it's warm.", "method": "Plane-wave PAW DFT in our DFT code, in neutral cells at the host's own lattice, with a Gaussian smearing of 0.1 eV and no vibrational terms. r²SCAN relaxed the atoms to about 0.025 eV/Å, and ran climbing-image elastic bands to 0.06, at the one k-point (¼, ¼, ¼) and without the program's default test that a top has only one unstable direction. Its energies are single points with a search for lower electronic states, on a shifted 2×2×2 mesh, with a smooth cutoff centred on 510 eV, and are extrapolated to no smearing. PBEsol and RPBE have the same structures, scaled to the host's volume in that functional, with no relaxation or search of their own, so a very low barrier can come out negative. They start from r²SCAN's state, or for a foreign guest from V to Ni afresh, with a moment on it.", "search": "The learned potential PET-MAD-S 1.6 tried 24 random vacancies, each with up to three of its nearest like atoms. 24 stayed open at both ends of a hop with a barrier, and each took its easiest such hop. r²SCAN ran 12 of them for the host's own atom, and these are among those that it confirmed. So they aren't a fair sample of all its sites, and probably favour that atom over a guest. A guest starts from that atom's band. The potential also relaxed three bowed paths for it, and r²SCAN ran the lowest that went another way, if that was about as low. Other neighbours' hops, and the vacancy's way back round the guest, weren't tried.", "definitions": "The substitution energy is that of exchanging a host atom for the guest, with both elements as reservoirs. It and the binding count from any lower state to which the host relaxed once its atom was put back (host_settled_by_eV). A vacancy's formation energy is against its own element too. The binding is positive where the guest makes the vacancy cheaper to form. The barrier is the path's top over its start. The activation over the host's own atom is the guest's barrier, less that atom's on the same hop and less the binding. An element's reference is its crystal, relaxed in each functional: body-centred cubic Ta; body-centred cubic W. A rate is (kT/h) exp(−barrier/kT), with that prefactor assumed, for a guest that is already at the start. It ignores the hop back, and so is no rate of diffusion. Neighbours lie within 0.45 Å of the sum of the two covalent radii. Charges and volumes are Bader's, and are null where the program warned of unstable basins at or beside the guest, and for Be, whose charges proved erratic. Moments are Hirshfeld's, and in a host that is otherwise no magnet a small one on the cell alone may be an artefact. atoms_near lists those within 3.6 Å of the guest, by their x, y and z from it in Å. band is at the one k-point, and gives each image's distance of the guest from its start in Å, and its energy in eV. Of the other bands, an unfinished one was usually stopped as too high, so its top is no saddle, and one to no well ends under 0.05 eV below its top. band's_warnings are the program's own codes. estimated_change_at_a_relaxed_volume_eV comes from the pressures and the bulk modulus, and isn't included in any value.", "lab_check": "This sort of host hasn't been checked. In metallic glasses, changes between guests in the main method's mean activation over the host's own atom missed those in measured activation energies of diffusion by 105% of their size.", "known_errors": "Sites differ, and one guest's barriers in one host scatter by a median 60% of their mean. A missed path leaves a barrier too high. Twice as many bowed paths from another seed moved 48 barriers by a mean of 0.000 eV (0.0% of their mean size). Going from the one k-point to the mesh moved 1309 barriers of voids and vacancies by a mean of 0.05 eV (5% of their mean size), and a 3×3×3 mesh then moved 16 voids' barriers by a mean of 0.02 eV (1% of their mean size). VASP's r²SCAN, on the same structures, differed from 23 barriers by a mean of 0.005 eV (0.5% of their mean size). The test of a top's order left 13 voids' barriers unchanged, 12 of them in metallic glasses. Three more, in trial cells of nitrides, gave no comparison, as the repeat found a lower start. No larger cell was tried.", "the_host": {"cells": "3 periodic cells with no surface, chosen from four or five for a low energy and no strong Bragg peak, though so small a cell can be partly ordered or demixed. Learned potentials quenched them from the melt (NEP89, under 1 GPa, at about 200 and 600 K/ps; PET-MAD-S 1.6 at about 1000 K/ps), with springs to keep hot anions from pairing. The learned PET-MAD-S 1.6 annealed each briefly and kept whichever of 550 or more local disturbances, swaps of unlike atoms among them, lowered it, and r²SCAN relaxed it to about zero stress. Such a glass can still settle further, and a deposited film can be more porous, less pure or crystalline.", "atoms_in_a_cell": {"N": 20, "W": 80}, "in_r²SCAN_without_spin": {"density_g_cm3": 17.42, "one_cell's_rough_bulk_modulus_GPa": 300, "states_at_the_Fermi_level_per_eV_and_atom": 0.53, "mean_Bader_charges_e": {"N": -1.56, "W": 0.39}}}, "over_the_hops": {"on_W_sites": {"substitution_energy_eV": {"count": 4, "mean": {"r²SCAN": -0.48, "PBEsol": -0.39, "RPBE": -0.41}, "r²SCAN's_range": [-0.81, -0.17], "r²SCAN's_standard_error": 0.15, "methods'_agreement_beyond_0.05_eV": {"on_each_member's_sign": {"agree": 4, "disagree": 0}, "on_each_pair's_order": {"agree": 6, "disagree": 0}}}, "binding_to_the_vacancy_eV": {"count": 2, "mean": {"r²SCAN": 0.2, "PBEsol": 0.2, "RPBE": 0.2}, "r²SCAN's_range": [0.1, 0.29], "r²SCAN's_standard_error": 0.1, "methods'_agreement_beyond_0.05_eV": {"on_each_member's_sign": {"agree": 2, "disagree": 0}, "on_each_pair's_order": {"agree": 1, "disagree": 0}}}, "barrier_eV": {"count": 3, "mean": {"r²SCAN": 0.64, "PBEsol": 0.51, "RPBE": 0.59}, "r²SCAN's_range": [0.25, 0.85], "r²SCAN's_standard_error": 0.19, "methods'_agreement_beyond_0.05_eV": {"on_each_member's_sign": {"agree": 3, "disagree": 0}, "on_each_pair's_order": {"agree": 2, "disagree": 1}}}, "activation_over_the_host's_own_atom_eV": {"count": 1, "mean": {"r²SCAN": -0.79, "PBEsol": -0.76, "RPBE": -0.74}, "methods'_agreement_beyond_0.05_eV": {"on_each_member's_sign": {"agree": 1, "disagree": 0}}}}}, "hops": [{"hop": 1, "cell": 1, "between_sites_of": "W", "barrier_eV": {"r²SCAN": 0.8, "PBEsol": 0.71, "RPBE": 0.74}, "end_over_start_eV": {"r²SCAN": -0.34, "PBEsol": -0.44, "RPBE": -0.38}, "substitution_energy_eV": {"r²SCAN": -0.17, "PBEsol": -0.08, "RPBE": -0.1}, "binding_to_the_vacancy_eV": {"r²SCAN": 0.1, "PBEsol": 0.1, "RPBE": 0.09}, "activation_over_the_host's_own_atom_eV": {"r²SCAN": -0.79, "PBEsol": -0.76, "RPBE": -0.74}, "barrier_of_the_host's_own_atom_eV": {"r²SCAN": 1.49, "PBEsol": 1.36, "RPBE": 1.4}, "vacancy's_formation_energy_with_no_guest_eV": {"r²SCAN": 2.78, "PBEsol": 2.84, "RPBE": 2.61}, "log10_of_the_hop's_rate_per_s": {"100 °C": {"r²SCAN": 2.1, "PBEsol": 3.4, "RPBE": 2.8, "spread": 1.3}, "400 °C": {"r²SCAN": 7.1, "PBEsol": 7.9, "RPBE": 7.6, "spread": 0.8}}, "in_r²SCAN": {"with_no_vacancy": {"distance_from_the_site_Å": 0.0, "neighbours": {"W": {"count": 12, "shortest_Å": 2.64, "mean_Å": 2.84}}, "charge_e": 0.79, "volume_Å³": 13.6, "moment_μB": 0.0}, "at_the_start": {"neighbours": {"W": {"count": 11, "shortest_Å": 2.63, "mean_Å": 2.85}}, "charge_e": 0.81, "volume_Å³": 14.8, "moment_μB": 0.0, "atoms_near": "W -1.47 -1.59 1.49; W 2.65 0.14 0.58; W 1.50 1.51 -1.69; W -0.67 -0.17 -2.69; W -0.96 2.43 -1.02; W -2.70 -0.31 -0.69; W 0.57 0.17 2.79; W 1.05 2.49 1.14; W 1.94 -1.55 -1.58; W -0.67 -2.60 -1.25; W 1.73 -2.06 1.84"}, "at_the_top": {"neighbours": {"W": {"count": 15, "shortest_Å": 2.6, "mean_Å": 3.19}}, "charge_e": 0.87, "volume_Å³": 15.7, "moment_μB": 0.0}, "moving_most_across_the_top": "the guest", "at_the_end": {"neighbours": {"W": {"count": 11, "shortest_Å": 2.69, "mean_Å": 2.85}}, "charge_e": 0.76, "volume_Å³": 14.9, "moment_μB": 0.0}, "jump_Å": 2.11, "neighbours_left_behind": 6, "other_atoms_that_moved_over_1_Å": [], "band": [[0.0, 0.0], [0.0, 0.09], [0.3, 0.3], [0.8, 0.76], [1.4, 0.49], [2.0, -0.1], [2.1, -0.34]], "moved_with_spin": false, "rise_in_the_cell's_pressure_from_start_to_top_GPa": -0.47, "estimated_change_at_a_relaxed_volume_eV": {"barrier": -0.02}}}, {"hop": 2, "cell": 1, "between_sites_of": "W", "no_binding": "Beside the vacancy the guest led to an arrangement that is lower for the host's own atom too, and that gain would count as binding.", "barrier_eV": {"r²SCAN": 0.25, "PBEsol": 0.2, "RPBE": 0.23}, "substitution_energy_eV": {"r²SCAN": -0.81, "PBEsol": -0.7, "RPBE": -0.72}, "barrier_of_the_host's_own_atom_eV": {"r²SCAN": 0.72, "PBEsol": 0.54, "RPBE": 0.64}, "vacancy's_formation_energy_with_no_guest_eV": {"r²SCAN": 2.78, "PBEsol": 2.98, "RPBE": 2.64}, "log10_of_the_hop's_rate_per_s": {"100 °C": {"r²SCAN": 9.5, "PBEsol": 10.1, "RPBE": 9.8, "spread": 0.6}, "400 °C": {"r²SCAN": 11.3, "PBEsol": 11.6, "RPBE": 11.4, "spread": 0.3}}, "in_r²SCAN": {"with_no_vacancy": {"distance_from_the_site_Å": 0.0, "neighbours": {"N": {"count": 2, "shortest_Å": 2.08, "mean_Å": 2.1}, "W": {"count": 12, "shortest_Å": 2.7, "mean_Å": 2.98}}, "charge_e": 1.21, "volume_Å³": 13.4, "moment_μB": 0.0}, "at_the_start": {"neighbours": {"N": {"count": 2, "shortest_Å": 2.08, "mean_Å": 2.13}, "W": {"count": 11, "shortest_Å": 2.74, "mean_Å": 3.02}}, "charge_e": 1.26, "volume_Å³": 15.0, "moment_μB": 0.0, "atoms_near": "N 0.73 1.05 -1.65; N -0.13 -2.15 -0.29; W -0.92 2.24 -1.27; W -1.00 0.26 2.58; W -2.17 -1.78 0.26; W 0.26 2.63 1.20; W -0.01 -2.38 1.80; W 1.99 -2.25 -0.37; W 2.51 0.20 -1.73; W -2.62 0.08 -1.68; W -0.24 0.00 -3.14; W -1.05 -2.25 -2.20; W -2.79 1.60 0.93"}, "at_the_top": {"neighbours": {"N": {"count": 2, "shortest_Å": 2.12, "mean_Å": 2.19}, "W": {"count": 12, "shortest_Å": 2.77, "mean_Å": 3.2}}, "charge_e": 1.27, "volume_Å³": 15.5, "moment_μB": 0.0, "atoms_near": "N 0.18 0.86 -1.93; N -0.62 -2.08 -0.61; W -0.30 2.61 0.90; W -1.57 0.18 2.30; W 2.01 0.11 -2.14; W -1.44 2.04 -1.54; W -0.50 -2.50 1.47; W 1.48 -2.42 -0.79; W -2.62 -1.75 -0.01; W 3.46 -0.24 0.33; W -0.79 -0.12 -3.47; W 0.65 -0.81 3.42"}, "moving_most_across_the_top": "the guest", "jump_Å": 2.06, "neighbours_left_behind": 6, "other_atoms_that_moved_over_1_Å": [], "band": [[0.0, 0.0], [0.6, 0.32], [1.2, -0.14], [1.6, -0.6], [1.8, -0.8], [1.8, -0.85], [1.8, -0.77], [2.1, -0.68], [2.1, -0.65], [2.1, -0.59], [2.1, -0.64]], "band's_warnings": ["neb_end_point"], "moved_with_spin": false, "rise_in_the_cell's_pressure_from_start_to_top_GPa": -0.42, "estimated_change_at_a_relaxed_volume_eV": {"barrier": -0.01}}}, {"hop": 3, "cell": 2, "between_sites_of": "W", "no_barrier": "The guest hardly rests at its start, as its path rises by under 0.05 eV, on the band or in the single points.", "substitution_energy_eV": {"r²SCAN": -0.29, "PBEsol": -0.24, "RPBE": -0.24}, "binding_to_the_vacancy_eV": {"r²SCAN": 0.29, "PBEsol": 0.3, "RPBE": 0.3}, "barrier_of_the_host's_own_atom_eV": {"r²SCAN": 0.39, "PBEsol": 0.3, "RPBE": 0.37}, "vacancy's_formation_energy_with_no_guest_eV": {"r²SCAN": 1.91, "PBEsol": 2.06, "RPBE": 1.84}, "in_r²SCAN": {"with_no_vacancy": {"distance_from_the_site_Å": 0.1, "neighbours": {"W": {"count": 12, "shortest_Å": 2.63, "mean_Å": 2.9}}, "charge_e": 0.78, "volume_Å³": 14.6, "moment_μB": 0.0}, "at_the_start": {"neighbours": {"W": {"count": 10, "shortest_Å": 2.72, "mean_Å": 2.92}}, "charge_e": 0.87, "volume_Å³": 16.7, "moment_μB": 0.0}}}, {"hop": 4, "cell": 3, "between_sites_of": "W", "no_binding": "The guest's places with and without the vacancy are 1.0 Å apart, so the difference between two sites might count as binding.", "barrier_eV": {"r²SCAN": 0.85, "PBEsol": 0.62, "RPBE": 0.8}, "end_over_start_eV": {"r²SCAN": -0.59, "PBEsol": -0.78, "RPBE": -0.49}, "substitution_energy_eV": {"r²SCAN": -0.64, "PBEsol": -0.55, "RPBE": -0.56}, "barrier_of_the_host's_own_atom_eV": {"r²SCAN": 0.61, "PBEsol": 0.49, "RPBE": 0.56}, "vacancy's_formation_energy_with_no_guest_eV": {"r²SCAN": 2.11, "PBEsol": 2.2, "RPBE": 1.99}, "log10_of_the_hop's_rate_per_s": {"100 °C": {"r²SCAN": 1.4, "PBEsol": 4.5, "RPBE": 2.1, "spread": 3.1}, "400 °C": {"r²SCAN": 6.8, "PBEsol": 8.5, "RPBE": 7.1, "spread": 1.7}}, "in_r²SCAN": {"with_no_vacancy": {"distance_from_the_site_Å": 0.2, "neighbours": {"N": {"count": 1, "shortest_Å": 2.23, "mean_Å": 2.23}, "W": {"count": 12, "shortest_Å": 2.65, "mean_Å": 3.08}}, "charge_e": 0.88, "volume_Å³": 15.6, "moment_μB": 0.0}, "at_the_start": {"neighbours": {"N": {"count": 1, "shortest_Å": 2.01, "mean_Å": 2.01}, "W": {"count": 12, "shortest_Å": 2.72, "mean_Å": 3.15}}, "charge_e": 1.08, "volume_Å³": 16.6, "moment_μB": 0.0, "atoms_near": "N 1.50 -1.18 0.62; W -1.36 -0.04 2.35; W 0.63 -0.53 -2.66; W 2.02 1.99 -0.76; W 0.40 -2.66 1.42; W -1.53 -1.71 -2.00; W 1.16 2.02 2.05; W 2.85 0.20 1.29; W 2.73 -1.13 -1.06; W -2.46 -1.92 0.50; W -1.38 2.72 1.57; N -1.69 2.36 -1.92"}, "at_the_top": {"neighbours": {"W": {"count": 12, "shortest_Å": 2.65, "mean_Å": 3.18}}, "charge_e": 0.79, "volume_Å³": 18.5, "moment_μB": 0.0, "atoms_near": "W -1.22 0.09 2.35; W 0.75 -0.53 -2.56; N 2.34 -1.20 1.16; W 0.68 -2.47 1.42; W -1.51 -1.67 -2.03; W -2.36 -1.89 0.53; W 2.14 2.08 -0.85; W 2.88 -0.85 -0.96; W 1.24 2.12 2.04; W 3.20 0.60 1.22; N -1.70 2.42 -1.93; W -1.32 2.90 1.57; W -3.35 0.69 1.05"}, "moving_most_across_the_top": "the guest", "at_the_end": {"neighbours": {"N": {"count": 1, "shortest_Å": 2.12, "mean_Å": 2.12}, "W": {"count": 13, "shortest_Å": 2.86, "mean_Å": 3.11}}, "charge_e": 1.07, "volume_Å³": 16.6, "moment_μB": 0.0}, "jump_Å": 1.42, "neighbours_left_behind": 4, "other_atoms_that_moved_over_1_Å": ["N 1.1"], "band": [[0.0, 0.0], [0.0, 0.01], [0.1, 0.12], [0.3, 0.3], [0.1, 0.7], [0.4, 0.54], [0.9, 0.03], [1.3, -0.49], [1.4, -0.67]], "moved_with_spin": false, "rise_in_the_cell's_pressure_from_start_to_top_GPa": -0.57, "estimated_change_at_a_relaxed_volume_eV": {"barrier": -0.02}}}], "run_times": ["r²SCAN relaxations and elastic bands in our DFT code, for a hop into a vacancy, 3 runs (99 atoms): 30 to 52 s each on one H200.", "searches for lower electronic states, and single points in r²SCAN, PBEsol and RPBE, in our DFT code, 7 runs (99 to 100 atoms): 28 to 94 s each on one H200.", "a search for paths on the learned potential PET-MAD-S 1.6, 4 runs (99 atoms): 45 to 795 s each on 4 vCPUs (AMD EPYC, Intel Xeon).", "r²SCAN relaxations and elastic bands in our DFT code, for a hop into a vacancy, 5 runs (99 atoms): 26 to 64 s each on one H100.", "searches for lower electronic states, and single points in r²SCAN, PBEsol and RPBE, in our DFT code, 8 runs (99 to 100 atoms): 33 to 94 s each on one H100.", "r²SCAN relaxations in our DFT code, of a guest on the host's site, 4 runs (100 atoms): 104 to 157 s each on 8 vCPUs (AMD EPYC).", "r²SCAN relaxation of an element's crystal in our DFT code, 2 runs (1 atoms): 9 to 11 s each on 8 vCPUs (AMD EPYC).", "PBEsol relaxation of an element's crystal in our DFT code, 2 runs (1 atoms): 7 to 8 s each on 8 vCPUs (AMD EPYC).", "RPBE relaxation of an element's crystal in our DFT code, 2 runs (1 atoms): 8 to 9 s each on 8 vCPUs (AMD EPYC)."]}